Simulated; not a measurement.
{"formula": "Sr5CaSb4", "space_group": "C2/m", "property": "Mössbauer parameters", "of": {"nucleus": "121Sb"}, "method": {"name": "r²SCAN+rVV10", "program": "dft", "known_error": "In our tests its isomer shifts missed 16 measured ones by 0.5 mm/s on average, and its quadrupole couplings missed 83 measured ones of various elements, three of them Sb's, by 10% in the median."}, "notes": ["The parameters are for atoms at rest. Velocities are for the γ ray of 37.13 keV. The coupling is eQVzz, for the ground level's tabulated quadrupole moment Q of −543 mb (Stone, IAEA, INDC(NDS)-0833, 2021). A site's number counts its element's sites in the structure's order.", "The isomer shift is against InSb, from the density at the nucleus by a straight line that is fitted to the measured shifts of 16 sites. In our tests that line put InSb itself at +0.47 mm/s, and not at zero. How well it ranks similar crystals hasn't been tested.", "Spin–orbit coupling is left out, which can move the gradients at and beside Sb. In our tests it moved some heavy elements' by next to nothing, and Bi's in Bi₂Se₃ by over half."], "caution": "The crystal's structure or ground state is in some doubt; see the notes after the results.", "structure": {"cell": {"a": 17.599, "b": 5.272, "c": 8.155, "beta": 91.76}, "sites": [["Sr", "2a", 0, 0, 0], ["Sr", "4i", 0.3386, 0, -0.0079], ["Sr", "4i", 0.3429, 0, 0.5171], ["Ca", "2c", 0, 0, 0.5], ["Sb", "4i", 0.1892, 0, 0.2478], ["Sb", "4i", 0.4807, 0, 0.2565]], "relaxed_in": "r²SCAN+rVV10", "starting_structure": "a calculated one from the Alexandria database"}, "values": {"sites": {"Sb1": {"isomer_shift_mm_per_s": 1.37, "quadrupole_coupling_mm_per_s": 3.59, "Vzz_1e21_V_per_m2": -8.19, "asymmetry": 0.17, "Vzz_axis": "along b"}, "Sb2": {"isomer_shift_mm_per_s": 1.29, "quadrupole_coupling_mm_per_s": 4.81, "Vzz_1e21_V_per_m2": -11.0, "asymmetry": 0.62, "Vzz_axis": "at 43° to its shortest bond (to Sr)"}}, "mean_isomer_shift_mm_per_s": 1.33}, "ground_state": {"method": "r²SCAN+rVV10", "program": "dft", "energy_above_hull_meV_per_atom": 94, "magnetic_order": "none"}, "notes_on_the_results": {"notes": ["By Löwdin's projections, Sb1's valence shell holds 1.49 s and 4.11 p electrons, of which the p orbital along the axis of Vzz holds 1.40 electrons, and the two across it 1.36 each on average; Sb2's valence shell holds 1.50 s and 4.09 p electrons, of which the p orbital along the axis of Vzz holds 1.39 electrons, and the two across it 1.35 each on average. These counts move charge from anions to cations, so they compare only between sites with like neighbours, and to about 0.03 electron. In our tests an imbalance of under 0.2 electron followed the gradient poorly. In a few test crystals an s electron was worth about −19 mm/s of shift, and a p electron +1.", "The remaining notes are on the crystal's structure and ground state.", "In r²SCAN+rVV10, a gap as narrow as this crystal's is often half the real one, or less."]}, "run_times": {"this_property": ["r²SCAN+rVV10 single point with electric field gradients (10 atoms, 135 k-points): 9 s on 16 vCPUs (AMD EPYC).", "r²SCAN+rVV10 single point (10 atoms, 135 k-points): 14 s on 16 vCPUs (AMD EPYC).", "Together these used 6.1 vCPU-minutes."]}}